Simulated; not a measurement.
{"formula": "Ba2AgBiO6", "space_group": "C2/m", "property": "band gap under pressure", "method": {"name": "r²SCAN, from cells of slightly less and more volume with the shape and atoms relaxed, at 0 K", "program": "dft", "known_error": "In our tests of r²SCAN on nine mostly stiff crystals without moments, the gap's dE/d ln V was on average 1.0 eV from the measured one and its dE/dP 7 meV per GPa, though a soft crystal's error per GPa can be many times that."}, "notes": ["The slopes leave out spin–orbit coupling, which can change them.", "The remaining notes are on the crystal's structure and ground state.", "In our tests on oxides and fluorides of Cu or Ag that is beyond divalent, the gap in r²SCAN was typically 45 to 65% narrower than HSE06's, which may itself be too wide."], "caution": "Some of these results are doubtful; see the notes after them.", "structure": {"cell": {"a": 11.107, "b": 5.771, "c": 5.784, "beta": 122.13}, "sites": [["Ag", "2a", 0, 0, 0], ["Ba", "4i", 0.2518, 0, 0.7346], ["Bi", "2d", 0, 0.5, 0.5], ["O", "4i", 0.2863, 0, 0.2326], ["O", "8j", 0.0452, 0.243, 0.2861]], "relaxed_in": "r²SCAN", "starting_structure": "a calculated one from the Alexandria database"}, "values": {"gap_slope_with_pressure_meV_per_GPa": null, "gap_slope_with_log_volume_eV": null, "least_direct_gap_slope_with_log_volume_eV": null, "hydrostatic_bulk_modulus_GPa": 57.1}, "ground_state": {"method": "r²SCAN", "program": "dft", "energy_above_hull_meV_per_atom": 34, "band_gap_eV": 0.85, "band_gap_with_spin_orbit_eV": 0.86, "magnetic_order": "none"}, "notes_on_the_results": {"notes": ["With 2% less and more volume (steps of 0.02 in ln V), and the shape and atoms relaxed, the pressure changes by +1.26 and −1.02 GPa, which is a bulk modulus of 57.1 GPa. Each 1% of volume changes a by 0.68%, b by −0.01% and c by −0.18%, and the angles too.", "The r²SCAN gap changes by −200 meV when squeezed and by +42 meV when stretched. Those make no single slope. The squeezed side alone gives a dE/d ln V of 9.99 eV and the stretched side 2.09, and neither counts as a result.", "The least direct gap changes by −63 meV when squeezed and by +54 meV when stretched. Those make no single slope. The squeezed side alone gives a dE/d ln V of 3.14 eV and the stretched side 2.70, and neither counts as a result."]}, "run_times": {"this_property": ["r²SCAN relaxation in a fixed cell, 9 runs (10 atoms, 245 k-points): from 8 s (1 step) to 17 s (4 steps) on 16 vCPUs (AMD EPYC), summing to 2.0 min.", "r²SCAN single point with band energies, 3 runs (10 atoms, 144 k-points): from 17 s to 18 s (both of those: bands at 68 k-points) on 4 vCPUs (AMD EPYC), summing to 53 s.", "Together these used 36 vCPU-minutes."]}}